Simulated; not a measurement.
{"formula": "Ni2Pt9In", "space_group": "P4/mmm", "property": "altermagnetism and spin splitting", "method": {"name": "r²SCAN", "program": "dft", "known_error": "Its classing of a given order agreed with a second analysis for all 137 antiferromagnets in our tests, so it is as sure as the calculated order and structure."}, "notes": ["The values leave out spin–orbit coupling.", "The remaining notes are on the crystal's structure and ground state.", "r²SCAN can give a metal moments that are too large, or that the real one lacks, and can choose the wrong order."], "structure": {"cell": {"a": 3.908, "c": 11.72}, "sites": [["Ni", "2g", 0, 0, 0.3403], ["Pt", "1c", 0.5, 0.5, 0], ["Pt", "2e", 0, 0.5, 0.5], ["Pt", "2h", 0.5, 0.5, 0.3384], ["Pt", "4i", 0, 0.5, 0.1776], ["In", "1a", 0, 0, 0]], "relaxed_in": "r²SCAN", "starting_structure": "a calculated one from the Alexandria database"}, "values": {"is_altermagnet": false, "largest_spin_moment_within_a_sphere_μB": 1.04}, "ground_state": {"method": "r²SCAN", "program": "dft", "energy_above_hull_meV_per_atom": 24, "magnetic_order": "antiferromagnetic"}, "notes_on_the_results": {"notes": ["In the calculated order, spins are opposed in all of the Ni–Ni pairs at 3.74 Å and in all at 3.91 Å. The real crystal's pattern can be another.", "It isn't an altermagnet, since a translation takes one spin's atoms to the other's, which makes the two spins' bands the same at every k-point. None of the orders that were searched is one."]}}